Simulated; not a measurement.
{"formula": "Au2Al", "space_group": "I4/mmm", "property": "surface energy and work function", "of": {"face": "(1 0 1)", "termination": "half a plane of Al, with Au at 1.07 Å beneath it as cut"}, "method": {"name": "r²SCAN on a slab", "program": "dft", "known_error": "In our r²SCAN tests, work functions were 0.2 eV too low on average and up to 0.7 (37 faces of 16 crystals), and five elements' mean surface energies within 21% of measurement; compounds' are untested."}, "notes": ["The surface stress is rough: in our test on one face of a metal, it went from 0.8 to 1.9 N/m with the mesh and the thickness.", "The cut leaves half of one plane on each side, and a face that ends in a whole plane can have very different values.", "The cut breaks 31.8 Au–Al (2.73 to 3.04 Å) and 12.7 Au–Au (2.89 Å) bonds per nm², for the two new faces together.", "The slab is bare and stoichiometric. A learned potential (PET-OMat) chose its cut and starting positions, from which r²SCAN relaxed it, with its middle held. A reconstruction may have been missed, and no other thickness was tried.", "The values leave out spin–orbit coupling.", "The remaining notes are on the crystal's structure and ground state.", "A real form can lie above another if it is made at high pressure or temperature. DFT can also misrank two forms, as r²SCAN puts rutile above anatase, and hcp Co above bcc."], "caution": "The crystal's structure or ground state is in some doubt; see the notes after the results.", "structure": {"cell": {"a": 3.336, "c": 8.829}, "sites": [["Au", "4e", 0, 0, 0.3441], ["Al", "2a", 0, 0, 0]], "relaxed_in": "r²SCAN", "starting_structure": "a calculated one from the Materials Project", "slab": {"atoms": 30, "thickness_A": 15.6, "surface_cell": {"a": 5.01, "b": 6.67, "gamma": 70.5}}}, "values": {"surface_energy_J_per_m2": 1.08, "work_function_eV": 4.49, "tensile_surface_stress_averaged_over_directions_N_per_m": 0.5, "outer_atoms_move_out_from_slab_middle_A": {"Al": -0.42}}, "ground_state": {"method": "r²SCAN", "program": "dft", "energy_above_hull_meV_per_atom": 18, "magnetic_order": "none"}, "notes_on_the_results": {"notes": ["The remaining notes are on the crystal's structure and ground state.", "Another structure of this formula, one built by analogy in space group Cmc2_1, lies 14 meV per atom below the crystal."]}, "run_times": {"this_property": ["The learned potential PET-OMat, first guess at the structure, which DFT may not use (3 atoms): 10 s on 4 vCPUs (AMD EPYC).", "The learned potential PET-OMat, screening and relaxations of candidate slabs, 3 runs (at most 112 atoms): from 39 s (1 face) to 2.6 min (12 faces) on 16 vCPUs (AMD EPYC), summing to 4.7 min.", "r²SCAN relaxation in a fixed cell, 3 runs (cell with vacuum): from 15 s (21 atoms, 64 k-points, 3 steps) to 2.2 min (30 atoms, 48 k-points, 6 steps) on 16 vCPUs, summing to 4.0 min.", "r²SCAN single point, 5 runs: from 15 s (21 atoms, 144 k-points, cell with vacuum) to 88 s (24 atoms, 144 k-points, cell with vacuum) on 16 vCPUs, summing to 3.4 min.", "r²SCAN single point (3 atoms, 4,032 k-points): 22 s on 4 vCPUs (AMD EPYC).", "Together these used 3.3 vCPU-hours.", "These runs were for 3 cuts of its faces together."]}}